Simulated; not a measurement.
{"formula": "RbFeCl3", "space_group": "C2/c", "property": "band gap and magnetic moments under pressure", "method": {"name": "r²SCAN+U (U = 2.5 eV on Fe), from cells of slightly less and more volume with the shape and atoms relaxed, at 0 K", "program": "dft", "known_error": "In our tests of r²SCAN on nine mostly stiff crystals without moments, the gap's dE/d ln V was on average 1.0 eV from the measured one and its dE/dP 7 meV per GPa, though a soft crystal's error per GPa can be many times that, and those tests say nothing of a magnet's slopes."}, "notes": ["The remaining notes are on the crystal's structure and ground state.", "In our tests on five chlorides and bromides, the gap in r²SCAN with a U was up to 1.5 eV too narrow.", "r²SCAN+U can choose the wrong magnetic order, or give one to a crystal that really has none.", "With a U, an order of the d orbitals can distort a crystal far more than it really does."], "caution": "Some of these results are doubtful; see the notes after them.", "values": {"gap_slope_with_pressure_meV_per_GPa": null, "gap_slope_with_log_volume_eV": null, "least_direct_gap_slope_with_log_volume_eV": null, "log_moment_slope_with_log_volume": null, "hydrostatic_bulk_modulus_GPa": null}, "structure": {"cell": {"a": 7.06, "b": 12.34, "c": 6.044, "beta": 92.22}, "sites": [["Rb", "4e", 0, 0.3307, 0.25], ["Fe", "4a", 0, 0, 0], ["Cl", "4e", 0, 0.838, 0.25], ["Cl", "8f", 0.2425, 0.0796, 0.2731]], "relaxed_in": "r²SCAN+U (U = 2.5 eV on Fe)", "starting_structure": "a calculated one from the Materials Cloud three-dimensional crystals database, as copied in the data set Massive Atomic Diversity"}, "ground_state": {"method": "r²SCAN+U", "program": "dft", "energy_above_hull_meV_per_atom": 0, "band_gap_eV": 3.02, "magnetic_order": "antiferromagnetic"}, "notes_on_the_results": {"notes": ["Under pressure the cell's shape doesn't follow smoothly, so the numbers that follow may be far off, and don't count as results. With 2% less and more volume (steps of 0.02 in ln V), and the shape and atoms relaxed, in the same magnetic order, the pressure changes by +0.38 and −0.33 GPa, which is a bulk modulus of 17.7 GPa. Each 1% of volume changes a by 0.31%, b by 0.36% and c by 0.37%, and the angles too. The r²SCAN+U gap changes by −36 meV when squeezed and by +31 meV when stretched, so dE/d ln V is 1.69 eV and dE/dP is −95.4 meV per GPa. The least direct gap changes by −29 meV when squeezed and by +28 meV when stretched, so its dE/d ln V is 1.41 eV and its dE/dP is −80.0 meV per GPa. The integral of the spin density's size, which is 0.79 μB per atom, changes by −0.04% when squeezed and by +0.04% when stretched, so d ln m/d ln V is 0.02.", "The remaining notes are on the crystal's structure and ground state.", "The crystal's relaxation began in space group P6_3/mmc with 10 atoms in the primitive cell, and didn't keep that symmetry."]}, "run_times": {"this_property": ["r²SCAN+U relaxation in a fixed cell, 11 runs (20 atoms, 90 k-points, spin-polarised): from 1.7 min (1 step) to 6.0 min (7 steps) on 16 vCPUs (AMD EPYC), summing to 44 min.", "r²SCAN+U single point with band energies, 3 runs (20 atoms, 90 k-points, spin-polarised): from 66 s to 2.7 min (both of those: bands at 45 k-points) on 16 vCPUs (AMD EPYC), summing to 5.4 min.", "Together these used 13 vCPU-hours."]}}